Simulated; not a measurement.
{"formula": "FeI2", "space_group": "C2/m", "property": "magnetic ordering temperature, exchange couplings and magnons", "method": {"name": "r²SCAN+U+rVV10 (U = 2.5 eV on Fe) fit to collinear orders' energies, with a classical Monte Carlo", "program": "The DFT code and UppASD 6.0.2", "known_error": "On oxides and fluorides with a U it was mostly too low, and came within a quarter of the measured ordering temperature for 7 of 9 in our first test but only 1 of 11 in a second, where it gave 0.1 to 2 times the measured one, and it was far too high for a ferromagnetic iodide."}, "notes": ["These values belong to the calculated collinear order, which may well not be the real one, and another order would have others.", "The couplings are from the energies of collinear orders, with the relaxed crystal held. 22 runs were made, in cells of up to 24 atoms. The k-meshes have 18 to 54 points.", "The model leaves out anisotropy, which can hold a collinear order against a small gain.", "The Curie–Weiss temperature is much rougher than an ordering temperature, and can have the wrong sign where couplings compete.", "A coupling's neighbours are the number of such pairs that an atom of its first site has, on average.", "With the same couplings, quantum spins S would have mean-field and Curie–Weiss temperatures (S + 1)/S times as large as these classical ones.", "With a U the couplings and magnons may still be too strong. Classical spins order too low, which can hide that in the temperature.", "The values leave out spin–orbit coupling.", "The remaining notes are on the crystal's structure and ground state.", "In our tests on five chlorides and bromides, the gap in r²SCAN with a U was up to 1.5 eV too narrow.", "With spin–orbit coupling a gap in r²SCAN+U+rVV10 is usually too narrow, so it needn't be nearer the real one than the gap without.", "r²SCAN+U+rVV10 can choose the wrong magnetic order, or give one to a crystal that really has none.", "With a U, an order of the d orbitals can distort a crystal far more than it really does."], "caution": "Some of these results are doubtful; see the notes after them.", "structure": {"cell": {"a": 6.956, "b": 4.119, "c": 6.773, "beta": 90.5}, "sites": [["Fe", "2a", 0, 0, 0], ["I", "4i", 0.3326, 0, 0.2397]], "relaxed_in": "r²SCAN+U+rVV10 (U = 2.5 eV on Fe)", "starting_structure": "a calculated one from the Materials Project"}, "values": {"neel_temperature_K": null, "mean_field_temperature_K": null, "curie_weiss_temperature_K": -0.74, "model_keeps_the_order": false, "magnon_bandwidth_meV": null, "mean_spins_with_what_they_induce_μB": {"Fe": 4.0}, "chief_couplings": [{"pair": "Fe–Fe", "distance_Å": 4.04, "neighbours": 4, "spins": "opposed", "J_meV": 0.46}, {"pair": "Fe–Fe", "distance_Å": 4.12, "neighbours": 2, "spins": "parallel", "J_meV": 1.57}, {"pair": "Fe–Fe", "distance_Å": 6.77, "neighbours": 2, "spins": "opposed", "J_meV": -0.25}, {"pair": "Fe–Fe", "distance_Å": 7.92, "neighbours": 8, "spins": "half opposed", "J_meV": -0.21}, {"pair": "Fe–Fe", "distance_Å": 8.08, "neighbours": 4, "spins": "parallel", "J_meV": -0.75}]}, "measured": ["The measured magnetic order is antiferromagnetic, in up-up-down-down stripes within each layer, at 1.8 K, by neutron diffraction, on a single crystal (Bai et al., arXiv:2004.05623, 2020).", "The measured Néel temperature is 9.5 K (quoted by Bai et al., arXiv:2004.05623, 2020).", "A real order can be non-collinear, or repeat over a longer distance than any of the few arrangements that are calculated.", "Measured on FeI2 (P-3m1): Curie-Weiss temperature -23 K."], "ground_state": {"method": "r²SCAN+U+rVV10", "program": "dft", "energy_above_hull_meV_per_atom": 0, "magnetic_order": "antiferromagnetic"}, "notes_on_the_results": {"notes": ["They are fitted to E = −Σ J e·e over pairs of unit vectors, so a positive J favours parallel spins. There are 9 couplings, out to 8.1 Å, which take in those of longer bonds. Of the couplings, 3 are too small to tell from none, and taken as none. The fit misses the energies by 0.37 meV per spin, where those energies span 6.9 meV per spin. So large a misfit could hide weak couplings that matter, so the results are rough. One of the orders lies 4.1 meV per spin below the calculated order.", "All of one atom's couplings add up to: Fe −1.13 meV. In such a sum each counts as positive where it favours this order. In the model, parallel spins lie 0.47 meV per spin below this order, with the structure held.", "Cooled in UppASD, the model ends in a spiral or canted state, 4.6 meV per spin below this order. In that state the Fe–Fe pairs at 4.04 Å that are opposed in this order have a mean cosine of +0.22, and the Fe–Fe pairs at 8.08 Å that are parallel in this order have a mean cosine of −0.90.", "In a classical Monte Carlo (UppASD) the cooled state orders at 23 K, against 31 K in mean field. Since that state isn't the collinear order that was calculated, neither of its temperatures is given as a value.", "The remaining notes are on the crystal's structure and ground state.", "The crystal's relaxation began in space group P-3m1 with 3 atoms in the primitive cell, and didn't keep that symmetry.", "An estimate puts this formula's other structure higher. It rests on a stored DFT result in the DFT code's r²SCAN+U, shifted by a fit to the scale of the DFT code's r²SCAN+U+rVV10. Only the shift depends on a structure that a learned potential relaxed.", "In rougher runs, whose k-points may differ, another magnetic order has nearly the lowest one's energy, and a gap in r²SCAN+U+rVV10 that is about 0.4 eV narrower."]}, "run_times": {"this_property": ["r²SCAN+U+rVV10 single point, 2 runs (6 atoms, 54 k-points, spin-polarised): 18 to 25 s each on 4 vCPUs (AMD EPYC).", "r²SCAN+U+rVV10 single point, 20 runs (spin-polarised): from 12 s (12 atoms, 30 k-points) to 68 s (24 atoms, 18 k-points) on 16 vCPUs (AMD EPYC), summing to 10 min.", "UppASD, classical Heisenberg Monte Carlo temperature scan with the model's ground state (2 spins and 20 couplings per cell, supercells of some thousands of spins): 19 s on 16 vCPUs (Intel Xeon).", "Together these used 2.8 vCPU-hours."]}}